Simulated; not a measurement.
{"formula": "Sr2CuO2Cl2", "space_group": "I4/mmm", "property": "relaxed structure and ground state", "method": {"name": "LDA", "program": "dft", "in_general": "The crystal is relaxed with density functional theory in a plane-wave PAW code, using LDA, the local density approximation, with spin. DFT starts from a learned potential's guess (PET-MAD or PET-OMat) where that lies near the starting structure, and from the starting structure too where the guess goes far. A few collinear magnetic orders are tried wherever a moment survives, and the relaxation keeps the starting symmetry unless such an order lowers it. All this is at 0 K, for perfectly ordered crystals, without zero-point energy, spin–orbit coupling, a Hubbard U or long-range dispersion forces.", "caveats": ["Its PAW files were made for PBE, and in tests two programs' LDA formation energies typically differed by 0.01 eV per atom, and by 0.02 in oxides."]}, "values": {"volume_Å3_per_atom": 16.37, "density_g_per_cm3": 4.95, "formation_energy_eV_per_atom": -2.396, "band_gap_eV": 0.0, "magnetic_order": "none"}, "structure": {"cell": {"a": 3.876, "c": 15.252}, "sites": [["Sr", "4e", 0, 0, 0.3913], ["Cu", "2a", 0, 0, 0], ["O", "4c", 0, 0.5, 0], ["Cl", "4e", 0, 0, 0.1846]], "relaxed_in": "LDA", "starting_structure": "a measured one from the Crystallography Open Database", "before_relaxation": {"space_group": "I4/mmm", "cell": {"a": 3.975, "c": 15.618}, "sites": [["Sr", "4e", 0, 0, 0.3922], ["Cu", "2a", 0, 0, 0], ["O", "4c", 0, 0.5, 0], ["Cl", "4e", 0, 0, 0.1832]]}}, "measured": ["Measured at an unlisted temperature: a = 3.975 Å and c = 15.618 Å (Grande and Müller-Buschbaum, Zeitschrift für anorganische und allgemeine Chemie, 1975; COD 2002194). The relaxed volume is 7.2% smaller. In the measured cell, the relaxed fractional coordinates put every atom within 0.03 Å of its measured place."], "notes_on_the_results": {"notes": ["Relaxed Sr₂CuO₂Cl₂: space group I4/mmm, 7 atoms in the primitive cell, 16.37 Å³ per atom, 4.95 g/cm³", "Neighbours: Sr has 4 O at 2.55 Å and 5 Cl (4 at 2.98 and 1 at 3.15 Å). Cu has 4 O at 1.94 Å and 2 Cl at 2.82 Å [CuO₄Cl₂ octahedron, uneven bonds]. O has 2 Cu at 1.94 Å (180° apart) and 4 Sr at 2.55 Å. Cl has 1 Cu at 2.82 Å and 5 Sr (4 at 2.98 and 1 at 3.15 Å). The shortest Sr–Cu distance is 3.20 Å, Sr–Sr 3.32 Å and Cu–Cu 3.88 Å.", "Formation energy: −2.396 eV per atom, from fcc Sr (space group Fm-3m), fcc Cu (space group Fm-3m), O₂ molecules and Cl₂ molecules.", "Magnetism: no moments. Weak ones appear on a coarse mesh of k-points, but not on the finest.", "Band gap (LDA): none, so it is a metal. The density of states at the Fermi level, averaged over about 0.1 eV, is 0.11 per eV per atom."]}, "run_times": {"this_calculation": ["LDA single point, 10 runs: from 5 s (7 atoms, 64 k-points, spin-polarised) to 26 s (14 atoms, 100 k-points, spin-polarised, light settings) on 4 vCPUs (Intel Xeon), summing to 2.0 min.", "LDA relaxation, 2 runs (7 atoms, 400 k-points, spin-polarised, 7 steps): 16 to 19 s each on 4 vCPUs (Intel Xeon).", "LDA single point with band energies (7 atoms, 400 k-points, bands at 172 k-points): 9 s on 4 vCPUs (Intel Xeon).", "Together these used 11 vCPU-minutes."]}}